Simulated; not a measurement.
{"formula": "K2NbBr6", "space_group": "P2_1/c", "property": "orbital make-up of the electronic states", "method": {"name": "r²SCAN+rVV10, with Löwdin's projections of the states", "program": "our DFT code", "known_error": "In our tests on 61 crystals, our DFT code and VASP agreed within 0.05 eV on a centre and 1 point on a share nine times in ten, but another choice of orbitals often changes a share by 10 to 60% of itself, and typically moves a centre by 0.1 eV, or by 0.3 for an early metal's d and 0.7 for a metal's p."}, "notes": ["Our DFT code projects the states on free atoms' orbitals, made orthogonal by Löwdin's method, and our own script averages over energy, so counts and shares are approximate.", "A shell's centre is the mean energy of the middle 80% of its filled states, over all its element's atoms, and its marks are the means around their 10% and 90% points. Its count includes its share of the bonds, so a formally empty shell has one too.", "Energies are from the valence-band top, and states are counted down to −17 eV. A shell may have gaps between its marks, so its centre is a mean and needn't be a level. Weight in a distant band can pull a mark far out, and the centre too.", "The shares of the highest filled and the lowest empty state are means over any states that are degenerate with them. Those within 0.3 eV can differ, since a flatter band nearby can outweigh that state.", "The rest of the states lies in shells that aren't named, such as most elements' outer s, or in no orbital, as between the atoms. Most metals' empty p shells aren't projected on, so their neighbours' counts and shares take in part of that weight.", "These states are calculated without spin–orbit coupling, which would split Br 4p.", "The remaining notes are on the crystal's structure and ground state.", "Without a U, the gap in r²SCAN+rVV10 of a compound with moments on an open d shell can be several times too narrow.", "r²SCAN+rVV10 can choose the wrong magnetic order, or give one to a crystal that really has none."], "structure": {"cell": {"a": 7.34, "b": 7.575, "c": 12.518, "beta": 125.99}, "sites": [["K", "4e", 0.2669, 0.0661, 0.7497], ["Nb", "2a", 0, 0, 0], ["Br", "4e", 0.1789, 0.0021, 0.2478], ["Br", "4e", 0.2307, 0.718, 0.0338], ["Br", "4e", 0.3214, 0.1966, 0.0369]], "relaxed_in": "r²SCAN+rVV10", "starting_structure": "a calculated one from the Alexandria database"}, "values": {"filled_shells": {"K 3p": {"electrons_per_atom": 6.0, "centre_eV": -13.66, "lower_mark_eV": -13.7, "upper_mark_eV": -13.6}, "Nb 4d": {"electrons_per_atom": 3.7, "centre_eV": null, "lower_mark_eV": null, "upper_mark_eV": -0.2}, "Br 4p": {"electrons_per_atom": 5.4, "centre_eV": -3.15, "lower_mark_eV": -4.6, "upper_mark_eV": -2.0}}, "shares_within_0.3_eV_of_the_valence_band_top_percent": {"Nb 4d": 67, "Br 4p": 29, "the rest": 4}, "shares_within_0.3_eV_of_the_conduction_band_bottom_percent": {"Nb 4d": 72, "Br 4p": 24, "the rest": 4}, "shares_of_the_highest_filled_state_percent": {"Nb 4d": 65, "Br 4p": 33, "the rest": 3}, "shares_of_the_lowest_empty_state_percent": {"Nb 4d": 75, "Br 4p": 21, "the rest": 4}, "other_spins_edge_below_the_valence_band_top_eV": 1.85, "other_spins_edge_above_the_conduction_band_bottom_eV": 0.47, "top_and_bottom_have_opposite_spins": false}, "ground_state": {"method": "r²SCAN+rVV10", "program": "our DFT code", "energy_above_hull_meV_per_atom": 0, "magnetic_order": "ferromagnetic"}, "notes_on_the_results": {"notes": ["Part of Nb 4d lies far down, among the s bands, which pull its lower mark down to −9.0 eV, and can pull its centre too, which comes out at −3.72 eV, so neither is given as a value.", "The highest energy at which K 3p holds most of the states is −13.55 eV, and the next band begins 8.20 eV above that."]}, "run_times": {"this_property": ["Our DFT code, r²SCAN+rVV10 single point with density of states (18 atoms, 48 k-points, 384-point k-mesh for the density of states, spin-polarised): 3.9 min on 16 vCPUs (Intel Xeon)."]}}